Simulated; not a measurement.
{"formula": "NaFe2Cl8", "space_group": "C2/m", "property": "magnetic ordering temperature, exchange couplings and magnons", "method": {"name": "r²SCAN+U+rVV10 (U = 2.5 eV on Fe) fit to collinear orders' energies, with a classical Monte Carlo", "program": "The DFT code and UppASD 6.0.2", "known_error": "On oxides and fluorides with a U it was mostly too low, and came within a quarter of the measured ordering temperature for 7 of 9 in our first test but only 1 of 11 in a second, where it gave 0.1 to 2 times the measured one, and it was far too high for a ferromagnetic iodide."}, "notes": ["The couplings are from the energies of collinear orders, with the relaxed crystal held. 19 runs were made, in cells of up to 22 atoms. The k-meshes have 30 to 60 points.", "The Curie–Weiss temperature is much rougher than an ordering temperature, and can have the wrong sign where couplings compete.", "With the same couplings, quantum spins S would have mean-field and Curie–Weiss temperatures (S + 1)/S times as large as these classical ones.", "With a U the couplings and magnons may still be too strong. Classical spins order too low, which can hide that in the temperature.", "The remaining notes are on the crystal's structure and ground state.", "In our tests on five chlorides and bromides, the gap in r²SCAN with a U was up to 1.5 eV too narrow.", "r²SCAN+U+rVV10 can choose the wrong magnetic order, or give one to a crystal that really has none."], "caution": "Some of these results are doubtful; see the notes after them.", "values": {"neel_temperature_K": null}, "structure": {"cell": {"a": 10.475, "b": 9.914, "c": 6.125, "beta": 100.83}, "sites": [["Na", "2a", 0, 0, 0], ["Fe", "4i", 0.227, 0, 0.659], ["Cl", "4i", 0.2305, 0, 0.3042], ["Cl", "4i", 0.4414, 0, 0.7938], ["Cl", "8j", 0.1283, 0.177, 0.762]], "relaxed_in": "r²SCAN+U+rVV10 (U = 2.5 eV on Fe)", "starting_structure": "a calculated one from the Alexandria database"}, "ground_state": {"method": "r²SCAN+U+rVV10", "program": "dft", "energy_above_hull_meV_per_atom": 111, "magnetic_order": "antiferromagnetic"}, "notes_on_the_results": {"notes": ["The fit is too poor for any of the figures below to be given as a value. Such a misfit comes from couplings of more than two spins, from orbitals that are filled differently in different orders, or from longer couplings than could be fitted.", "They are fitted to E = −Σ J e·e over pairs of unit vectors, so a positive J favours parallel spins. There are 7 couplings, out to 6.9 Å, which take in those of longer bonds. Of the couplings, 6 are too small to tell from none, and taken as none. The fit misses the energies by 23 meV per spin, where those energies span 180 meV per spin. The spins are Fe 4.5 μB, by the orders' net moments.", "The chief couplings in meV, each with the first atom's number of such neighbours: Fe–Fe +151.9 (1 at 6.42 Å).", "All of one atom's couplings add up to: Fe +152 meV.", "In the model this order is stable against every small turn, so no spiral, canting or other order lies lower.", "In a classical Monte Carlo (UppASD) it is disordered even at a twenty-fifth of the 588 K of mean field, so no ordering temperature or magnons are given. Its couplings of over a twentieth of the strongest join the spins only into small groups. The Curie–Weiss temperature is +588 K for these classical spins.", "The remaining notes are on the crystal's structure and ground state.", "The crystal's relaxation moved far from the starting structure."]}, "run_times": {"this_property": ["r²SCAN+U+rVV10 single point, 19 runs (spin-polarised): from 9 s (22 atoms, 32 k-points) to 33 s (22 atoms, 36 k-points) on 16 vCPUs, summing to 5.1 min.", "UppASD, classical Heisenberg Monte Carlo temperature scan with the model's ground state and spin waves (4 spins and 2 couplings per cell, supercells of some thousands of spins): 5 s on 16 vCPUs (AMD EPYC).", "Together these used 83 vCPU-minutes."]}}